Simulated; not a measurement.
{"formula": "Ga2O3", "space_group": "C2/m", "property": "an insulator's gap by self-consistent GW, with excitons in the screening", "method": {"name": "QSGW with the vertex, starting from the crystal as relaxed in r²SCAN", "program": "VASP 6.6.1; our DFT code", "as_run": ["QSGW with the vertex, by VASP on top of our DFT code's G₀W₀, on the structure that r²SCAN relaxed in our DFT code, without spin–orbit coupling or phonons. Starting from HSE06, the levels and orbitals are iterated in both G and the screening, first plainly and then with the attraction between electrons and holes in the screening."], "by_quantity": ["band gap, least direct gap: QSGW with the vertex"], "in_general": "Quasiparticle self-consistent GW, with a vertex that adds the attraction between electrons and holes to its screening, and so removes most of plain QSGW's excess. A like method missed measured gaps by 0.3 eV on average over 101 crystals (Großmann and colleagues, 2025). Spin–orbit coupling and phonons, which both narrow gaps, are left out. Our DFT code calculates the first step and VASP the further cycles. Our own scripts extrapolate the first step in plane waves and k-points, add the cycles' change, corrected for their coarse mesh, and interpolate onto denser bands.", "caveats": ["The vertex's step is from 10 k-points, with 44 filled bands and 22 empty ones. The numerical error is about ±0.31 eV, its largest part from the vertex's bands and cycles."]}, "notes": ["QSGW with the vertex, by VASP on top of our DFT code's G₀W₀, on the structure that r²SCAN relaxed in our DFT code, without spin–orbit coupling or phonons. Starting from HSE06, the levels and orbitals are iterated in both G and the screening, first plainly and then with the attraction between electrons and holes in the screening.", "The attraction between electrons and holes makes the electrons screen more strongly, and that is what narrows the gap."], "values": {"band_gap_by_QSGW_with_the_vertex_in_eV": 5.75, "least_direct_gap_by_QSGW_with_the_vertex_in_eV": 5.79}, "structure": {"cell": {"a": 12.257, "b": 3.039, "c": 5.808, "beta": 103.8}, "sites": [["Ga", "4i", 0.0905, 0, 0.2948], ["Ga", "4i", 0.3413, 0, 0.1855], ["O", "4i", 0.1642, 0, 0.6091], ["O", "4i", 0.1733, 0, 0.0635], ["O", "4i", 0.4963, 0, 0.7562]], "relaxed_in": "r²SCAN", "starting_structure": "a measured one from the Crystallography Open Database"}, "notes_on_the_results": {"notes": ["Band gap by QSGW with the vertex: 5.75 eV, indirect, from a point near k = (1, 0.1, −0.5) to Γ. The least direct gap is 5.79 eV, at Γ. Other k-points, in another valley or along a flat band, lie so near an edge in energy that whether the gap is direct is too close to tell. Here k is in the reciprocal axes of the conventional cell.", "Between the two edge states HSE06 gives a gap of 4.18 eV, one step of GW from it gives 5.41, QSGW gives 6.34 and QSGW with the vertex gives 5.75."], "on_the_method": {"uncertainty_of_the_calculation": {"band gap": "0.31 eV"}}}, "run_times": {"this_calculation": ["Our DFT code, G₀W₀@HSE06 quasiparticle energies with their ground state (10 atoms, 30 k-points, 283 bands, 100 eV screening cutoff): 12 min on 4 vCPUs (Intel Xeon).", "Our DFT code, G₀W₀@HSE06 quasiparticle energies with their ground state (10 atoms, 72 k-points, 283 bands, 100 eV screening cutoff): 7.5 min on 16 vCPUs (Intel Xeon).", "Our DFT code, G₀W₀@r²SCAN quasiparticle energies with their ground state, 4 runs (10 atoms, 6 k-points): from 10 s (283 bands, 100 eV screening cutoff) to 3.0 min (1,060 bands, 260 eV screening cutoff) on 4 vCPUs, summing to 7.0 min.", "Our DFT code, r²SCAN single point with band energies, 2 runs (10 atoms, 96 k-points): 4 s (bands at 2 k-points) and 8 s (bands at 28 k-points) on 4 vCPUs."]}}